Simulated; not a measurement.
{"formula": "K3BAs2", "space_group": "C2/c", "property": "point defect", "of": {"defect": "K vacancy", "site": ["K", "4e", 0, 0.1475, 0.25]}, "method": {"name": "HSE06 supercell at one k-point, with the atoms held where r²SCAN+rVV10 left them after a search in PBEsol, and corrected for its size", "program": "VASP 6.6.1, with our DFT code for the band gap and the permittivities, and pydefect 0.10.1 for the correction", "known_error": "This sort of defect wasn't checked systematically, but donors' levels deeper than 0.1 eV were 0.3 eV from measured ones on average, and anion vacancies' 0.5 eV; it binds localised holes less deeply than our study in r²SCAN, by up to 2 eV in the widest gaps."}, "notes": ["A shallow level's depth isn't the hybrid's own, since the model takes its mass and permittivity from the study in r²SCAN.", "The remaining notes are on the crystal's structure and ground state.", "The gap in r²SCAN+rVV10 is typically 20 to 30% too narrow, by our tests."], "caution": "Some of these results are doubtful; see the notes after them.", "values": {"host_band_gap_eV": 2.1, "stable_charges": [0, -1], "further_charges_may_be_stable": true, "transition_levels": [{"charges": "0/-1", "above_valence_band_eV": 0.23, "below_conduction_band_eV": 1.88, "kind": "shallow acceptor"}]}, "structure": {"cell": {"a": 9.483, "b": 8.987, "c": 9.194, "beta": 111.88}, "sites": [["K", "4e", 0, 0.1475, 0.25], ["K", "8f", 0.2025, 0.4467, 0.982], ["B", "4e", 0, 0.7838, 0.25], ["As", "8f", 0.1324, 0.2214, 0.6424]], "relaxed_in": "r²SCAN+rVV10", "starting_structure": "a calculated one from the Materials Project"}, "ground_state": {"method": "r²SCAN+rVV10", "program": "our DFT code", "energy_above_hull_meV_per_atom": 0, "magnetic_order": "none"}, "notes_on_the_results": {"notes": ["Charges from +1 to −1 were calculated, in a supercell of 48 atoms whose images lie 10.5 Å apart. There, at one mean-value k-point, away from Γ, VASP relaxed nine defect structures with PBEsol, and then, with r²SCAN+rVV10, the best at each charge that the defect held. A relaxation stops, often at its first step in the second functional, once it is predicted to gain under 4 meV more in the first or 8 meV in the second, and that gain is counted. One that runs out of steps may have up to 50 meV left. The size correction (after Kumagai and Oba) uses a static permittivity of 6.6 to 11.4 by axis. Of two sites it is on the one that is lowest at a charge of −1, by 0.03 eV in PBEsol. Its other charges were started only there, and on another site its levels may differ.", "VASP then ran HSE06 on two of the defect's structures and on the perfect cell, with the atoms held. Those are the states that were stable in r²SCAN or might become so, and the hybrid hasn't tested any other charge. The valence-band top is the perfect cell's highest level, moved by r²SCAN's step from its k-point to the true top, and the gap of 2.1 eV is HSE06's by our DFT code.", "As the Fermi level rises through the gap, the defect's charge goes from 0 to −1. (0/−1) is shallow: no deeper state of its hole was found, and a hydrogen-like model with a calculated band mass of 1.1 free-electron masses binds it by roughly 0.23 eV. No positive state was found to be stable in the gap (but no starting structure put a second hole into the first one's distortion).", "Counting from the valence-band top, the study from r²SCAN+rVV10's energies, in the same gap, has (0/−1) at 0.07 eV. That study's energy at a charge of 0 isn't plain r²SCAN's, whose self-interaction tends to spread a carrier. The trapped hole's energy is taken from its orbital, as calculated in the same structure without that carrier.", "At a charge of −1, its nearest B (at first 3.27 Å away) moves about 0.15 Å outwards, its 6 nearest As (at first 3.41 to 3.80 Å away) move about 0.1 Å outwards, and its 2 nearest K (at first 3.48 Å away) move about 0.4 Å inwards."]}, "run_times": {"this_property": ["Our DFT code, r²SCAN single point, 2 runs (12 atoms): 8 s (32 k-points) and 21 s (128 k-points) on 4 vCPUs (AMD EPYC).", "Our DFT code, r²SCAN single point with band energies (12 atoms, 32 k-points, bands at 72 k-points): 10 s on 16 vCPUs (AMD EPYC).", "Our DFT code, r²SCAN single point with band energies, 2 runs (12 atoms, 32 k-points): 11 s (bands at 15 k-points) and 15 s (bands at 21 k-points) on 4 vCPUs (AMD EPYC).", "Our DFT code, HSE06 single point with band energies (12 atoms, 45 k-points, bands at 4 k-points): 2.8 min on 16 vCPUs (AMD EPYC).", "Our DFT code, r²SCAN single point with band energies (12 atoms, 75 k-points, bands at 4 k-points): 11 s on 4 vCPUs (AMD EPYC).", "Our DFT code, r²SCAN DFPT Γ-point phonons, permittivity and Born charges with their ground state (12 atoms, 45 k-points, further k-points of its own for the field's response): 36 s on 16 vCPUs (AMD EPYC).", "pydefect, finite-size charge corrections, 16 runs: 2 to 3 s each on 4 vCPUs (AMD EPYC), summing to 35 s.", "Its runs, timed or not, include those on the perfect crystal, and the semilocal search for the defect's structures."]}}